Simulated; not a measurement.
{"formula": "BaIr2Si9", "space_group": "C2/c", "property": "Mössbauer parameters", "of": {"nucleus": "193Ir"}, "method": {"name": "r²SCAN", "program": "dft", "known_error": "These runs use's own PAW data, which differ from the ground state's."}, "notes": ["Spin–orbit coupling is left out, which can move the gradients at and beside Ir. In our tests it moved some heavy elements' by next to nothing, and Bi's in Bi₂Se₃ by over half.", "The remaining notes are on the crystal's structure and ground state.", "In an intermetallic compound, boride, carbide or silicide of a transition metal, the gap in r²SCAN can be too wide as well as too narrow."], "structure": {"cell": {"a": 6.244, "b": 21.378, "c": 6.245, "beta": 90.34}, "sites": [["Ba", "4e", 0, 0.1867, 0.25], ["Ir", "4e", 0, 0.5691, 0.25], ["Ir", "4e", 0, 0.932, 0.25], ["Si", "4e", 0, 0.7504, 0.25], ["Si", "8f", 0.0012, 0.3397, 0.9768], ["Si", "8f", 0.1278, 0.045, 0.1135], ["Si", "8f", 0.1288, 0.4556, 0.3873], ["Si", "8f", 0.2272, 0.1593, 0.7505]], "relaxed_in": "r²SCAN", "starting_structure": "a guess, made by putting other elements into another crystal's structure, and relaxing or resizing it with learned potentials"}, "values": {"sites": {"Ir1": {"isomer_shift_mm_per_s": 0.25, "quadrupole_splitting_mm_per_s": -1.19, "Vzz_1e21_V_per_m2": -7.43, "asymmetry": 0.49, "Vzz_axis": "at 66° to its shortest bond (to Si)"}, "Ir2": {"isomer_shift_mm_per_s": 0.26, "quadrupole_splitting_mm_per_s": -2.24, "Vzz_1e21_V_per_m2": -14.5, "asymmetry": 0.14, "Vzz_axis": "at 75° to its shortest bond (to Si)"}}, "mean_isomer_shift_mm_per_s": 0.26}, "ground_state": {"method": "r²SCAN", "program": "dft", "energy_above_hull_meV_per_atom": 0, "magnetic_order": "none"}, "notes_on_the_results": {"notes": ["The parameters are for atoms at rest. Velocities are for the γ ray of 73 keV. The splitting has the sign of eQVzz, for the ground level's tabulated quadrupole moment Q of +751 mb (Stone, IAEA, INDC(NDS)-0833, 2021). A site's number counts its element's sites in the structure's order.", "By Löwdin's projections in the DFT code, Ir1's d orbitals hold 8.06 electrons, and dxy + dx²−y² − (dxz + dyz)/2 − dz² is 0.00, with z along the axis of Vzz; Ir2's d orbitals hold 8.05 electrons, and dxy + dx²−y² − (dxz + dyz)/2 − dz² is −0.07, with z along the axis of Vzz. These counts move charge from anions to cations, so they compare only between sites with like neighbours, and to about 0.03 electron. A positive imbalance makes Vzz more positive, but uneven p orbitals, which aren't counted, often outweigh it.", "The isomer shift is against Ir metal, from the density at the nucleus by a straight line that is fitted to the measured shifts of 7 sites. So few sites make the known error itself unsure, and five of them are complex ions, which we calculated in salts of our own choice."]}, "run_times": {"this_property": ["r²SCAN single point with electric field gradients (24 atoms, 96 k-points): 99 s on 4 vCPUs (Intel Xeon).", "r²SCAN single point (24 atoms, 96 k-points): 16 s on 16 vCPUs (AMD EPYC).", "Together these used 11 vCPU-minutes."]}}